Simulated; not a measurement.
{"formula": "Rb6MgCl8", "space_group": "Fm-3m", "property": "spin–orbit splittings at the band edges", "method": {"name": "r²SCAN with spin–orbit coupling", "program": "dft", "known_error": "In our tests on 11 semiconductors with no atom heavier than tellurium, r²SCAN's split-off energies were typically 5% under the measured ones (in Carrier and Wei, arXiv:cond-mat/0403409), while its gaps are usually too narrow, and its spin splittings have had only one test against measurement (Sakano et al., arXiv:1205.3005)."}, "notes": ["The bands, and so the gap, were made self-consistent with spin–orbit coupling, with no atom moved.", "The crystal has an inversion, which with time reversal keeps every level twofold, so no band's spins are split.", "The remaining notes are on the crystal's structure and ground state.", "The gap of a halide in r²SCAN+rVV10 is typically 25 to 35% too narrow, by our tests."], "structure": {"cell": {"a": 12.837}, "sites": [["Rb", "24d", 0, 0.25, 0.25], ["Mg", "4a", 0, 0, 0], ["Cl", "8c", 0.25, 0.25, 0.25], ["Cl", "24e", 0.1998, 0, 0]], "relaxed_in": "r²SCAN+rVV10", "starting_structure": "a calculated one, made by putting other elements into a structure from the Materials Project or the Crystallography Open Database and relaxing it with the learned potential PET-OMat"}, "values": {"r²SCAN_gap_without_the_coupling_eV": 5.27, "r²SCAN_gap_with_the_coupling_eV": 5.25, "valence_top_at": "X", "conduction_bottom_at": "Γ", "valence_spin_splitting_meV": 0, "valence_spin_splitting_coefficient_α_eV_Å": 0, "conduction_spin_splitting_meV": 0, "conduction_spin_splitting_coefficient_α_eV_Å": 0}, "ground_state": {"method": "r²SCAN+rVV10", "program": "dft", "energy_above_hull_meV_per_atom": 39, "magnetic_order": "none"}, "notes_on_the_results": {"notes": ["Without the coupling, neither edge is a threefold level that lies clear of the other bands, so no split-off energy is given."]}, "run_times": {"this_property": ["r²SCAN single point, 2 runs (15 atoms): 10 s (16 k-points) and 11 s (4×4×4 k-mesh) on 4 vCPUs (Intel Xeon).", "r²SCAN single point with band energies, 2 runs (15 atoms, 16 k-points): 12 s (bands at 11 k-points) and 18 s (bands at 22 k-points) on 4 vCPUs (Intel Xeon).", "r²SCAN+SOC single point with band energies (15 atoms, 16 k-points, with a search for the band edges over many further k-points): 20 s on 16 vCPUs (Intel Xeon).", "Together these used 8.7 vCPU-minutes."]}}